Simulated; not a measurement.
{"formula": "Ti4V2In5", "space_group": "P2/m", "property": "magnetic moments under pressure", "method": {"name": "r²SCAN, from cells of slightly less and more volume with the shape and atoms relaxed, at 0 K", "program": "dft", "known_error": "In our tests of r²SCAN on three strongly magnetic metals, the net moment's fall with pressure was within 12% of the measured one in two of them, but three times too small in YFe₂, and in 29 crystals whose d ln m/d ln V was 1 or more, another meta-GGA found no magnetic order in half, and typically differed by a factor of two in the rest."}, "caution": "The crystal's structure or ground state is in some doubt; see the notes after the results.", "values": {"log_moment_slope_with_log_volume": 10.2, "hydrostatic_bulk_modulus_GPa": 93.8}, "structure": {"cell": {"a": 7.541, "b": 3.114, "c": 8.911, "beta": 97.82}, "sites": [["Ti", "2m", 0.2622, 0, 0.5753], ["Ti", "2m", 0.3137, 0, 0.1649], ["V", "2n", 0.44, 0.5, 0.3936], ["In", "1b", 0, 0.5, 0], ["In", "2n", 0.0502, 0.5, 0.3323], ["In", "2n", 0.3499, 0.5, 0.8648]], "relaxed_in": "r²SCAN", "starting_structure": "a calculated one from the Alexandria database"}, "ground_state": {"method": "r²SCAN", "program": "dft", "energy_above_hull_meV_per_atom": 71, "magnetic_order": "antiferromagnetic", "kind_of_order_is_decided_in_this_method": false}, "notes_on_the_results": {"notes": ["With 2% less and more volume (steps of 0.02 in ln V), and the shape and atoms relaxed, in the same magnetic order, the pressure changes by +1.97 and −1.78 GPa, which is a bulk modulus of 93.8 GPa. Each 1% of volume changes a by 0.36%, b by 0.33% and c by 0.30%, and the angles too.", "The integral of the spin density's size, which is 0.24 μB per atom, changes by −21.79% when squeezed and by +18.91% when stretched, so d ln m/d ln V is 10.17.", "The remaining notes are on the crystal's structure and ground state.", "The magnetic order is undecided, since the lowest states are too close to rank with confidence. Only some starts reach its moments, and DFT often gives such a metal moments that the real one lacks, so this one's may not be real."]}, "run_times": {"this_property": ["r²SCAN relaxation in a fixed cell, 8 runs (22 atoms, 240 k-points, spin-polarised): from 2.2 min (2 steps) to 6.8 min (4 steps) on 16 vCPUs (Intel Xeon), summing to 35 min."]}}